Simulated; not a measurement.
{"formula": "La2ScPd3Sn4", "space_group": "P-4m2", "property": "Mössbauer parameters", "of": {"nucleus": "119Sn"}, "method": {"name": "r²SCAN", "program": "dft", "known_error": "In our tests its isomer shifts missed 27 measured ones by 0.12 mm/s on average, and its splittings were typically a quarter off, and too large for tin(II)."}, "notes": ["The parameters are for atoms at rest. Velocities are for the γ ray of 23.87 keV. The splitting has the sign of eQVzz, for the excited level's tabulated quadrupole moment Q of −132 mb (Stone, IAEA, INDC(NDS)-0833, 2021). A site's number counts its element's sites in the structure's order.", "The isomer shift is against CaSnO₃ or SnO₂, from the density at the nucleus by a straight line that is fitted to the measured shifts of 27 sites. How well it ranks similar crystals hasn't been tested.", "Spin–orbit coupling is left out, which can move the gradients at and beside Sn. In our tests it moved some heavy elements' by next to nothing, and Bi's in Bi₂Se₃ by over half.", "Where the asymmetry is near 1, the signs and Vzz's axis say little."], "structure": {"cell": {"a": 4.458, "c": 11.941}, "sites": [["La", "2g", 0, 0.5, 0.2612], ["Sc", "1a", 0, 0, 0], ["Pd", "1b", 0.5, 0.5, 0], ["Pd", "2g", 0, 0.5, 0.6285], ["Sn", "1c", 0.5, 0.5, 0.5], ["Sn", "1d", 0, 0, 0.5], ["Sn", "2g", 0, 0.5, 0.8508]], "relaxed_in": "r²SCAN", "starting_structure": "a calculated one from the Alexandria database"}, "values": {"sites": {"Sn1": {"isomer_shift_mm_per_s": 1.78, "quadrupole_splitting_mm_per_s": 1.21, "Vzz_1e21_V_per_m2": -14.6, "asymmetry": 0, "Vzz_axis": "along c"}, "Sn2": {"isomer_shift_mm_per_s": 1.77, "quadrupole_splitting_mm_per_s": 1.33, "Vzz_1e21_V_per_m2": -16.0, "asymmetry": 0, "Vzz_axis": "along c"}, "Sn3": {"isomer_shift_mm_per_s": 1.78, "quadrupole_splitting_mm_per_s": 1.22, "Vzz_1e21_V_per_m2": 12.7, "asymmetry": 1.0}}, "mean_isomer_shift_mm_per_s": 1.78}, "ground_state": {"method": "r²SCAN", "program": "dft", "energy_above_hull_meV_per_atom": 49, "magnetic_order": "none"}, "notes_on_the_results": {"notes": ["At Sn3 the asymmetry is so near 1 that the quadrupole splitting and Vzz have no sign.", "By Löwdin's projections, Sn1's valence shell holds 1.37 s and 2.79 p electrons, of which the p orbital along the axis of Vzz holds 1.08 electrons, and the two across it 0.85 each on average; Sn2's valence shell holds 1.37 s and 2.79 p electrons, of which the p orbital along the axis of Vzz holds 1.09 electrons, and the two across it 0.85 each on average; Sn3's valence shell holds 1.40 s and 3.25 p electrons, of which the p orbital along the axis of Vzz holds 1.16 electrons, and the two across it 1.05 each on average. These counts move charge from anions to cations, so they compare only between sites with like neighbours, and to about 0.03 electron. In our tests such counts followed large changes of a gradient, but not always those of about 10%. In a few test crystals an s electron was worth about +3.6 mm/s of shift, and a p electron −0.4."]}, "run_times": {"this_property": ["r²SCAN single point with electric field gradients, 2 runs (10 atoms): 20 s (784 k-points) and 29 s (1,620 k-points) on 16 vCPUs (AMD EPYC).", "r²SCAN single point (10 atoms, 384 k-points): 47 s on 4 vCPUs (AMD EPYC).", "Together these used 16 vCPU-minutes."]}}